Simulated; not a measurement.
{"formula": "AgIr(SO4)2", "space_group": "C2/m", "property": "doping limits", "method": {"name": "r²SCAN supercells of the charged native defects, at one k-point, corrected for their size, and set against HSE06's band edges", "program": "VASP 6.6.1, with our DFT code for the band edges and the permittivity, and pydefect 0.10.1 for the correction", "known_error": "Where two crystals' limits differed by 0.75 eV or more, the one with the lower value had reached the higher measured carrier density in 26 of 26 p-type pairs, mostly against three oxides, and 36 of 47 n-type ones, and in wide gaps the limits can be too hopeful by 0.7 eV or more."}, "notes": ["The limits are from vacancies of Ag, Ir, S and O; the vacancy of a whole SO₄ ion; interstitial Ag, Ir, S and O; the antisites O on Ag, O on Ir, O on S, Ag on O, Ir on O, Ir on Ag, S on O, S on Ir, Ag on Ir and Ir on S. Net charges are in brackets, with any spin. With its electrons paired, each is taken at its usual charges, or, if it has none, at growing charges of both signs, up to one that is too great for it, and beyond 4 only as far as its ions' full charges lead. Unpaired electrons are tried where one of those states has a level for them. A listed state needn't be the defect's stable one anywhere in the gap, and at a high charge may include carriers that the host traps beside it. No molecular ion was calculated as an interstitial. The supercell has 96 atoms, and its images lie 10.5 Å apart. There, at one mean-value k-point, away from Γ, VASP relaxed 148 defect structures with PBEsol, and then, with r²SCAN, each defect's best at each charge that it held. A relaxation stops, often at its first step in the second functional, once it is predicted to gain under 4 meV more in the first or 8 meV in the second, and that gain is counted. One that runs out of steps may have up to 50 meV left. The size correction (after Kumagai and Oba) uses a static permittivity of 5.0 to 9.9 by axis.", "A limit is the Fermi level at which the first of these native defects costs nothing, and says nothing of whether a dopant dissolves or is shallow.", "The remaining notes are on the crystal's structure and ground state.", "r²SCAN puts Cu's and Ag's filled d levels too high, so such a compound's gap is typically 0.8 to 1.5 eV too narrow, and can close."], "caution": "Some of these results are doubtful; see the notes after them.", "structure": {"cell": {"a": 7.971, "b": 5.164, "c": 7.334, "beta": 93.21}, "sites": [["Ag", "2a", 0, 0, 0], ["Ir", "2c", 0, 0, 0.5], ["S", "4i", 0.3666, 0, 0.7143], ["O", "4i", 0.2544, 0, 0.5464], ["O", "4i", 0.2884, 0, 0.8865], ["O", "8j", 0.0209, 0.2643, 0.2932]], "relaxed_in": "r²SCAN", "starting_structure": "a calculated one, made by putting other elements into a structure from the Materials Project or the Crystallography Open Database and relaxing it with the learned potential PET-OMat"}, "values": {"host_band_gap_eV": 3.62, "p_type_limit_above_valence_band_eV": -0.58, "n_type_limit_below_conduction_band_eV": null, "growth_for_these_limits": "the best for each doping", "are_only_lower_bounds": true}, "ground_state": {"method": "r²SCAN", "program": "our DFT code", "energy_above_hull_meV_per_atom": 0, "magnetic_order": "none"}, "notes_on_the_results": {"notes": ["Aligned by the mean electrostatic potential, HSE06's valence-band top lies 0.92 eV below r²SCAN's, and its conduction-band bottom 0.59 eV above r²SCAN's, whose gap is 2.11 eV with the supercell's settings. These values leave out spin–orbit coupling, which hardly changes the ground state's gap. In compounds of Ir, HSE06's gap may err either way, and the limits with it, which we haven't checked. The chemical potentials are bounded by the crystal's competing phases, calculated in our DFT code with r²SCAN at 0 K, and by O₂ at 1000 K and 1 bar, with free energies from CODATA and the NIST-JANAF tables. Any lower form of its own formula is ignored.", "p-type limit: −0.58 eV, counted from the valence-band top into the gap, and so inside the band. Only with the Fermi level there would interstitial Ag (+) cost nothing. In a gap this wide, the error in that edge leaves it open whether p-type doping is hindered. This is in the growth that favours p-type doping most, with chemical potentials, counted from the elements at 0 K, of −0.75 eV for Ag, −0.68 eV for Ir, −1.35 eV for S and −1.10 eV for O, in equilibrium with O₂ gas at 1000 K and 1 bar, solid Ag₂S₂O₇ from the Materials Project and solid Ir₂(SO₄)₃ (structure by analogy). The limit depends on how stable solid Ir₂(SO₄)₃ really is, for which only a predicted structure was used.", "In that growth, with the Fermi level at the valence-band top, the formation energies, in the order in which the donors would pin it, are 0.58 eV for interstitial Ag (+), 2.62 eV for Ir on Ag (2+), 1.32 eV for Ag on O (+), 4.25 eV for interstitial Ir (3+), 4.23 eV for interstitial Ir (2+, spin 1/2), 4.44 eV for the SO₄ vacancy (2+), 4.56 eV for interstitial S (2+), 2.89 eV for Ir on Ag (+, spin 1/2), 3.00 eV for interstitial S (+, spin 1/2), 3.48 eV for Ir on O (+, spin 1), 3.65 eV for S on Ir (+), 4.90 eV for the SO₄ vacancy (+, spin 3/2), 10.13 eV for O on S (2+) and 8.74 eV for O on S (+, spin 1/2). Where a defect costs more at a greater charge, by these energies it never takes that charge with the Fermi level in the gap. Interstitial Ag (+) has 7 O at 2.24 to 2.72 Å.", "n-type limit: not settled, since a calculation gave no energy for interstitial O (2−), which might pin first. The structures that did settle put it at 2.25 eV or more, counted from the conduction-band bottom into the gap. With the Fermi level at that value, the Ag vacancy (−) costs nothing. This is with chemical potentials, counted from the elements at 0 K, of −0.47 eV for Ag, −0.14 eV for Ir, −0.75 eV for S and −1.35 eV for O, in equilibrium with solid IrO₂ from the Materials Project, solid Ir₂S₃ from the Materials Project and solid Ag₂S₂O₇ from the Materials Project.", "In that growth, with the Fermi level at the conduction-band bottom, the formation energies, in the order in which the acceptors would pin it, are −2.25 eV for the Ag vacancy (−), −3.63 eV for Ag on Ir (2−), −4.80 eV for the Ir vacancy (3−), −0.79 eV for Ag on Ir (−, spin 1/2), 0.34 eV for O on Ir (3−, spin 1), 0.72 eV for O on Ir (2−, spin 1/2), 1.10 eV for S on O (2−), 2.08 eV for Ag on O (3−, spin 1), 2.12 eV for O on Ag (3−), 2.32 eV for Ir on S (3−), 2.44 eV for Ir on O (3−, spin 1), 1.77 eV for Ir on S (2−, spin 1/2), 1.96 eV for O on Ag (2−, spin 1/2), 2.02 eV for Ag on O (2−, spin 3/2), 2.30 eV for Ir on O (2−, spin 1/2), 1.30 eV for S on O (−, spin 1/2), 6.34 eV for O on S (4−), 5.51 eV for O on S (3−, spin 3/2), 2.03 eV for Ir on S (−), 2.13 eV for Ag on O (−), 2.16 eV for O on Ag (−), 2.27 eV for Ir on O (−), 5.78 eV for O on S (2−, spin 1), 5.43 eV for O on Ir (−) and 7.23 eV for O on S (−, spin 3/2). Where a defect costs more at a greater charge, by these energies it never takes that charge with the Fermi level in the gap. For the S vacancy (6−) and S on O (4−) there is only a rough estimate from PBEsol, by which each would pin the Fermi level later. Around the Ag vacancy (−), its 6 nearest O (at first 2.49 to 2.54 Å away) move about 0.05 Å outwards.", "The O vacancy (2+), the O vacancy (+), interstitial S (6+), interstitial S (4+), interstitial S (5+), interstitial S (3+), O on Ag (+), O on Ir (+), O on S (4+), O on S (3+), Ag on O (3+), Ag on O (2+), Ir on O (3+), Ir on O (2+), S on O (2+), S on O (+), S on Ir (3+) and S on Ir (2+) are left out, since each doesn't hold that charge here, and takes electrons from the valence band or from distant atoms. O on Ir (5−) and O on S (6−) are left out, since each doesn't hold that charge here, and gives electrons to the conduction band or to distant atoms. O on S (5−) and Ag on O (4−) are left out, since each gave no energy, so a limit may in truth lie deeper in the gap. Whether a defect holds a charge was tested only in PBEsol or r²SCAN, so a state that is left out might be held with the Fermi level between r²SCAN's band edge and HSE06's. The p-type limit lies beyond r²SCAN's own band edge, so such a state could pin the Fermi level sooner. One of the runs for each of O on Ag (3−), O on Ir (3−, spin 1), O on Ir (5−) and O on S (4−) gave no usable energy, so a cheaper form may have been missed. A hole or an electron in a wide orbital that is made of a band's own states is taken to move with that band's edge from r²SCAN to HSE06. The formation energies above include that change, which is 1.85 eV for interstitial S (2+), 1.85 eV for O on S (2+), 0.92 eV for O on S (+, spin 1/2), 0.59 eV for O on Ag (2−, spin 1/2), 1.85 eV for O on Ir (−) and 0.92 eV for Ag on Ir (−, spin 1/2).", "A self-trapped hole in the perfect crystal, which isn't counted here, costs nothing with the Fermi level 0.31 eV above the valence-band top, so by this method it pins the Fermi level there first."]}, "run_times": {"this_property": ["Our DFT code, r²SCAN single point (12 atoms, 64 k-points): 7 s on 4 vCPUs (Intel Xeon 6975P-C).", "Our DFT code, HSE06 single point with band energies (12 atoms, 64 k-points, bands at 3 k-points): 55 s on 16 vCPUs (Intel Xeon).", "Our DFT code, r²SCAN single point with band energies (12 atoms, 147 k-points, bands at 4 k-points): 7 s on 4 vCPUs (AMD EPYC 9R45).", "Our DFT code, r²SCAN DFPT Γ-point phonons, permittivity and Born charges with their ground state (12 atoms, 96 k-points, further k-points of its own for the field's response): 40 s on 16 vCPUs (AMD EPYC).", "pydefect, finite-size charge corrections, 192 runs: 2 to 6 s each on 4 vCPUs, summing to 11 min.", "Its runs, timed or not, include those on the perfect crystal, and any on an element, but not those behind its hull of competing phases."]}}